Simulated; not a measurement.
{"formula": "Ba5Dy8Zn4O21", "space_group": "I4/m", "property": "elastic stiffness", "method": {"name": "r²SCAN, from the stresses under strains of about 1% with the atoms relaxed, at 0 K", "program": "our DFT code", "known_error": "In our tests of r²SCAN on semiconductors and insulators without moments, the bulk modulus was typically 6% from the measured one (167 crystals), and the shear modulus 4%, mostly too high (57)."}, "notes": ["The constants are the independent ones, in Voigt's notation, with x along a and y in the plane of a and b.", "The first three moduli are a polycrystal's, as Hill's means of Reuss's and Voigt's bounds, and they give the sound speeds and the Debye temperature. The hydrostatic bulk modulus is a single crystal's, in the limit of zero pressure. The minimum conductivity is Cahill's estimate of what vibrations alone would carry in the same solid fully disordered, at high temperature, and isn't the crystal's.", "An elastically stable crystal can still have unstable vibrations.", "With 4f held in the core, any softening from those electrons' order or their response to a strain is left out. In our tests on 19 such crystals of trivalent lanthanides, eight of them elements, the bulk modulus was typically 4% from the measured one.", "The remaining notes are on the crystal's structure and ground state.", "Dy is calculated as trivalent, with its 4f electrons held in the core, so their moment and levels are left out. Its PAW file is pslibrary's, regenerated with an added f projector that was set by agreement with VASP.", "The gap in r²SCAN is usually too narrow, but the 4f levels that are left out, above all Pr's and Tb's, can really lie inside a wide gap, and make the real one narrower still."], "structure": {"cell": {"a": 13.743, "c": 5.701}, "sites": [["Ba", "2a", 0, 0, 0], ["Ba", "8h", 0.1392, 0.4649, 0], ["Dy", "8h", 0.1676, 0.7527, 0], ["Dy", "8h", 0.3571, 0.5881, 0], ["Zn", "8h", 0.0406, 0.2509, 0], ["O", "2b", 0, 0, 0.5], ["O", "8h", 0.037, 0.6284, 0], ["O", "16i", 0.0476, 0.8221, 0.2491], ["O", "16i", 0.1476, 0.2583, 0.2467]], "relaxed_in": "r²SCAN", "starting_structure": "a measured one from the Crystallography Open Database"}, "values": {"bulk_modulus_GPa": 134, "shear_modulus_GPa": 62.7, "young_modulus_GPa": 163, "poisson_ratio": 0.3, "elastically_stable": true, "elastic_constants_GPa": {"C11": 235, "C12": 82.0, "C13": 71.6, "C33": 292, "C44": 43.9, "C66": 63.7, "C16": 6.4}, "density_g_per_cm3": 7.97, "hydrostatic_bulk_modulus_GPa": 134, "bulk_modulus_bounds_GPa": [134, 135], "shear_modulus_bounds_GPa": [59.3, 66.1], "universal_anisotropy_index": 0.58, "bulk_over_shear_modulus": 2.14, "young_moduli_along_x_y_z_GPa": [197, 197, 260], "linear_compressibilities_along_x_y_z_per_TPa": [2.68, 2.68, 2.11], "longitudinal_sound_speed_km_per_s": 5.23, "transverse_sound_speed_km_per_s": 2.8, "mean_sound_speed_km_per_s": 3.13, "debye_temperature_K": 385, "minimum_lattice_thermal_conductivity_W_per_m_K": 1.0}, "ground_state": {"method": "r²SCAN", "program": "our DFT code", "energy_above_hull_meV_per_atom": 0, "magnetic_order_without_4f_moments": "none"}, "run_times": {"this_property": ["Our DFT code, r²SCAN relaxation in a fixed cell for the elastic constants, 5 runs (38 atoms, 45 k-points): from 19 s to 85 s (both of those: 5 steps) on 16 vCPUs, summing to 3.4 min."]}}